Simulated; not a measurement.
{"series": "A molecule breaks one of a surface atom's bonds (the proton's relay: none; the surface: Si(100)-(2×1), with one H on each dimer atom; the site: 1; the bond: to *SiH (a dimer bond); the atom's end groups: H; the atom's bonds to the solid: 3; the O atoms in its back bonds: 2)", "what_changes": "the etchant", "about": "These values are gathered from the members' own records, and the series may have further members that aren't given here. A pair of members is compared in the methods that have both. The methods disagree on it if two put it in opposite orders, each by more than any stated margin, and it's otherwise too close to tell if one is within that margin. Signs are counted likewise. A percentage is null where the mean size is within the margin. Agreement between methods doesn't show that they're right.", "quantities": [{"quantity": "the barrier from the lowest earlier minimum on the surface to the saddle, in eV"}, {"quantity": "the largest rise on the whole way from the reactants to the products, any desorption included, in eV"}, {"quantity": "the saddle's energy from the gas, in eV"}, {"quantity": "the reaction energy, in eV", "methods_and_checks": [{"for": ["F₂"], "about": "Plane-wave PAW DFT on slabs in the DFT code, with no zero-point terms. A learned potential proposed the structures, r²SCAN+rVV10 converged them, and any other method is a single point on those. Where 17 saddles from the same search were set against experiments, mostly for small molecules on silicon and metals, r²SCAN+rVV10's energy from the gas was off by 0.38 eV on average (70% of their mean size), and too low in 16. Against seven measured activation energies of eliminations from silanes, halodisilanes and germanes in the gas, r²SCAN+rVV10 with zero-point terms was off by 0.18 eV on average (8%), and missed our mark on the changes between like reactions (0.28 eV off, or about 100% of their mean size). On those molecules ωB97M-V (7%) and CCSD(T) (5%) met our marks. The highest step of one atom's removal didn't predict the measured activation energies of eight whole etches of Si and SiO₂, and missed our mark. Three of those, all by halogens or their atoms, had a stage for which no path to a stable product was found, and the other five were off by 0.8 eV on average (about 80%). RPBE has no dispersion term, so can put a state that dispersion binds, as it does a large adsorbed molecule, far too high. The methods' agreement is therefore also counted without it."}, {"for": ["HCl", "H₂O₂"], "about": "Plane-wave PAW DFT on slabs in the DFT code, with no zero-point terms. A learned potential proposed the structures, r²SCAN+rVV10 converged them, and any other method is a single point on those. Where 17 saddles from the same search were set against experiments, mostly for small molecules on silicon and metals, r²SCAN+rVV10's energy from the gas was off by 0.38 eV on average (70% of their mean size), and too low in 16. Against seven measured activation energies of eliminations from silanes, halodisilanes and germanes in the gas, r²SCAN+rVV10 with zero-point terms was off by 0.18 eV on average (8%), and missed our mark on the changes between like reactions (0.28 eV off, or about 100% of their mean size). On those molecules ωB97M-V (7%) and CCSD(T) (5%) met our marks. The highest step of one atom's removal didn't predict the measured activation energies of eight whole etches of Si and SiO₂, and missed our mark. Three of those, all by halogens or their atoms, had a stage for which no path to a stable product was found, and the other five were off by 0.8 eV on average (about 80%). RPBE has no dispersion term, so can put a state that dispersion binds, as it does a large adsorbed molecule, far too high. The methods' agreement is therefore also counted without it. A value “on a cluster” is a hybrid's on the slab, corrected to the named method on a cluster that is cut from it, and so isn't independent of that hybrid's."}], "members": [{"member": "F₂", "note": "Its own record lists a doubt. A search for the etchant's first reaction there has a record of its own. It's to the lowest product found. The first search's product gives -8.72 eV in r²SCAN+rVV10.", "r²SCAN+rVV10": -8.77, "HSE06-D3(BJ)": -8.57, "rev-vdW-DF2": -8.36, "RPBE": -7.82, "ωB97M-V": -8.9}, {"member": "HCl", "note": "Its own record lists a doubt.", "r²SCAN+rVV10": -1.51, "CCSD(T) on a cluster": -1.54, "HSE06-D3(BJ)": -1.44, "rev-vdW-DF2": -1.43, "RPBE": -1.03, "ωB97M-V": -1.6}, {"member": "H₂O₂", "note": "Its own record lists a doubt. One of its states has partly filled levels, and so no true spin state.", "r²SCAN+rVV10": -6.04, "CCSD(T) on a cluster": -6.14, "HSE06-D3(BJ)": -5.85, "rev-vdW-DF2": -5.7, "RPBE": -5.07, "ωB97M-V on a cluster": -6.12}], "agreement": {"margin": 0.03, "all methods but RPBE and CCSD(T) on a cluster and ωB97M-V on a cluster": {"on_each_member's_sign": {"agree": 3, "disagree": 0}, "on_each_pair's_order": {"agree": 3, "disagree": 0}}, "all methods": {"on_each_member's_sign": {"agree": 3, "disagree": 0}, "on_each_pair's_order": {"agree": 3, "disagree": 0}}, "HSE06-D3(BJ) against r²SCAN+rVV10": {"on_each_member's_sign": {"agree": 3, "disagree": 0}, "on_each_pair's_order": {"agree": 3, "disagree": 0}, "mean_difference": 0.153, "mean_absolute_difference_as_percent_of_the_mean_size": 2.8, "mean_absolute_difference_in_changes_between_members_as_percent_of_their_mean_size": 1.8}, "rev-vdW-DF2 against r²SCAN+rVV10": {"on_each_member's_sign": {"agree": 3, "disagree": 0}, "on_each_pair's_order": {"agree": 3, "disagree": 0}, "mean_difference": 0.277, "mean_absolute_difference_as_percent_of_the_mean_size": 5.1, "mean_absolute_difference_in_changes_between_members_as_percent_of_their_mean_size": 4.5}, "ωB97M-V against r²SCAN+rVV10": {"on_each_member's_sign": {"agree": 2, "disagree": 0}, "on_each_pair's_order": {"agree": 1, "disagree": 0}, "mean_difference": -0.11, "mean_absolute_difference_as_percent_of_the_mean_size": 2.1, "mean_absolute_difference_in_changes_between_members_as_percent_of_their_mean_size": 0.6}, "RPBE against r²SCAN+rVV10": {"on_each_member's_sign": {"agree": 3, "disagree": 0}, "on_each_pair's_order": {"agree": 3, "disagree": 0}, "mean_difference": 0.8, "mean_absolute_difference_as_percent_of_the_mean_size": 14.7, "mean_absolute_difference_in_changes_between_members_as_percent_of_their_mean_size": 6.7}, "CCSD(T) on a cluster against r²SCAN+rVV10": {"on_each_member's_sign": {"agree": 2, "disagree": 0}, "on_each_pair's_order": {"agree": 1, "disagree": 0}, "mean_difference": -0.065, "mean_absolute_difference_as_percent_of_the_mean_size": 1.7, "mean_absolute_difference_in_changes_between_members_as_percent_of_their_mean_size": 1.5}}}, {"quantity": "the adsorption energy, in eV", "methods_and_checks": ["Plane-wave PAW DFT on slabs in the DFT code, with no zero-point terms. A learned potential proposed the structures, r²SCAN+rVV10 converged them, and any other method is a single point on those. Where 17 saddles from the same search were set against experiments, mostly for small molecules on silicon and metals, r²SCAN+rVV10's energy from the gas was off by 0.38 eV on average (70% of their mean size), and too low in 16. Against seven measured activation energies of eliminations from silanes, halodisilanes and germanes in the gas, r²SCAN+rVV10 with zero-point terms was off by 0.18 eV on average (8%), and missed our mark on the changes between like reactions (0.28 eV off, or about 100% of their mean size). On those molecules ωB97M-V (7%) and CCSD(T) (5%) met our marks. The highest step of one atom's removal didn't predict the measured activation energies of eight whole etches of Si and SiO₂, and missed our mark. Three of those, all by halogens or their atoms, had a stage for which no path to a stable product was found, and the other five were off by 0.8 eV on average (about 80%). RPBE has no dispersion term, so can put a state that dispersion binds, as it does a large adsorbed molecule, far too high. The methods' agreement is therefore also counted without it. A value “on a cluster” is a hybrid's on the slab, corrected to the named method on a cluster that is cut from it, and so isn't independent of that hybrid's."], "members": [{"member": "HCl", "note": "Its own record lists a doubt.", "r²SCAN+rVV10": -0.27, "CCSD(T) on a cluster": -0.27, "HSE06-D3(BJ)": -0.32, "rev-vdW-DF2": -0.27, "RPBE": 0.07, "ωB97M-V": -0.28}, {"member": "H₂O₂", "note": "Its own record lists a doubt. One of its states has partly filled levels, and so no true spin state.", "r²SCAN+rVV10": -0.35, "CCSD(T) on a cluster": -0.29, "HSE06-D3(BJ)": -0.27, "rev-vdW-DF2": -0.29, "RPBE": 0.14, "ωB97M-V on a cluster": -0.32}], "agreement": {"margin": 0.03, "all methods but CCSD(T) on a cluster and RPBE and ωB97M-V on a cluster": {"on_each_member's_sign": {"agree": 2, "disagree": 0}, "on_each_pair's_order": {"agree": 0, "disagree": 1}}, "all methods": {"on_each_member's_sign": {"agree": 0, "disagree": 2}, "on_each_pair's_order": {"agree": 0, "disagree": 1}}, "HSE06-D3(BJ) against r²SCAN+rVV10": {"on_each_member's_sign": {"agree": 2, "disagree": 0}, "on_each_pair's_order": {"agree": 0, "disagree": 1}, "mean_difference": 0.015, "mean_absolute_difference_as_percent_of_the_mean_size": 21.0, "mean_absolute_difference_in_changes_between_members_as_percent_of_their_mean_size": 162.5}, "rev-vdW-DF2 against r²SCAN+rVV10": {"on_each_member's_sign": {"agree": 2, "disagree": 0}, "on_each_pair's_order": {"agree": 0, "disagree": 0, "too_close_to_tell": 1}, "mean_difference": 0.03, "mean_absolute_difference_as_percent_of_the_mean_size": 9.7, "mean_absolute_difference_in_changes_between_members_as_percent_of_their_mean_size": 75.0}, "CCSD(T) on a cluster against r²SCAN+rVV10": {"on_each_member's_sign": {"agree": 2, "disagree": 0}, "on_each_pair's_order": {"agree": 0, "disagree": 0, "too_close_to_tell": 1}, "mean_difference": 0.03, "mean_absolute_difference_as_percent_of_the_mean_size": 9.7, "mean_absolute_difference_in_changes_between_members_as_percent_of_their_mean_size": 75.0}, "RPBE against r²SCAN+rVV10": {"on_each_member's_sign": {"agree": 0, "disagree": 2}, "on_each_pair's_order": {"agree": 0, "disagree": 1}, "mean_difference": 0.415, "mean_absolute_difference_as_percent_of_the_mean_size": 133.9, "mean_absolute_difference_in_changes_between_members_as_percent_of_their_mean_size": 187.5}}}]}